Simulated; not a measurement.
{"molecule": "HfCl4(NMe3)", "what": "How tetrachloro(trimethylamine)hafnium ionises, takes up an electron and breaks into ions, in the gas", "formula": "C3H9Cl4HfN", "ligands": {"NMe3": "trimethylamine"}, "about": "Each species is calculated as one molecule in vacuum, in its lowest form found. Molecules are chosen to fill series, and some have never been made.", "series": ["The ions of MCl4(NMe3), in the gas", "The ions of Hf(NMe3)X4, in the gas", "The ions of HfCl4L (L neutral), in the gas", "Ions by the loss of Cl from MCl4(NMe3), in the gas", "Ions by the loss of X from Hf(NMe3)X4, in the gas", "Ions by the loss of Cl from HfCl4L (L neutral), in the gas", "Ions by the loss of NMe3 from MCl4(NMe3), in the gas", "Ions by the loss of NMe3 from Hf(NMe3)X4, in the gas", "Ions by the loss of L from HfCl4L (L neutral), in the gas"], "method": {"program": "PySCF 2.15.1, with density fitting. Our own code converges most of its orbitals, by direct minimisation, moves the atoms, and does some of its sums in a faster order.", "structures": "Relaxed in ωB97X-D3(BJ) and def2-TZVP (def2-SVP on C and H past 12 atoms), with core potentials beyond Kr, and with diffuse s and p functions for an anion. Differences of its forces gave the harmonic vibrations. Hirshfeld's charges and spins rest on spherical, spin-restricted Hartree–Fock atoms in their ground configurations, with fractional fillings.", "search": "A neutral's shapes, conformers and spins were searched with the learned potential OrbMol-v2, and then with DFT. Each ion was relaxed in its likely spins, first in def2-SVP, from the neutral's structure, from forms that the potential proposed and, with up to 8 atoms, from stretched and bent ones. It's the lowest form that any start reached, even if its bonds changed. Other isomers weren't searched for, and may lie lower.", "energies": "Differences of single points on those structures, with all electrons and scalar relativity (X2C), in x2c-TZVPPall with diffuse s, p and d functions (on H, x2c-TZVPall with a diffuse s). Each electronic state is the lowest found in ωB97X-D3(BJ), and the other methods start from it. Open shells are unrestricted, and so is a singlet where that was found to lower it. The main method is ωB97M-V, whose VV10 term is added after convergence, and B2GP-PLYP is a double hybrid. Each species has the spin that is lowest in ωB97M-V, unless all three other functionals put another lower. PBE0, and r²SCAN more so, tend to spread a hole or an extra electron too widely, which makes such ions too stable. An anion counts only if it holds its electron, in ωB97M-V and at its own structure, since the energy of one that doesn't depends on the basis.", "shared_terms": "Every method's value includes the same spin–orbit shift, from two-component X2C with Boettger's screening, in a split-valence basis, with 30% exact and 70% non-collinear Slater exchange, whose spin part is scaled where a transition metal's spin would otherwise change. In tests that scaling itself lowered a state by up to 0.14 eV (2% of an ionisation energy), and which states had it isn't recorded. The shift can also miss much of a degenerate level's lowering, which matters most in small radicals of heavy metals. Adiabatic values and thresholds are for 0 K, with the same unscaled zero-point energies. Vertical ones have none. An affinity is positive where the anion lies below the neutral.", "neutrals_whose_search_was_refined_in_PBE0-D3(BJ)_in_dft": ["HfCl4(NMe3)", "HfCl4", "NMe3"]}, "checks_against_measurements": ["On 24 measured vertical ionisation energies of transition metals' compounds (d⁰ and d¹⁰ halides and oxides, metallocenes and two carbonyls), ωB97M-V is off by a mean of 0.22 eV (2.3%), which passes the limit of 5% that was set beforehand, as do its trends. It had no case like this one, so this counts as unchecked.", "On 23 measured adiabatic ionisation energies of transition metals' compounds (small oxides, carbonyls, Cp compounds and three monofluorides), ωB97M-V is off by a mean of 0.22 eV (2.9%), which passes the limit of 5% that was set beforehand, as do its trends. It had no case like this one, so this counts as unchecked.", "On 36 measured adiabatic electron affinities of transition metals' compounds (mostly oxides and carbonyls, with only two halides), ωB97M-V is off by a mean of 0.20 eV (9.8%), which passes the limit of 12% that was set beforehand, as do its trends. It had no case like this one, so this counts as unchecked.", "On 14 measured vertical detachment energies (two thirds of them of metal halides' closed-shell anions), ωB97M-V is off by a mean of 0.13 eV (2.7%), but that is too few to judge. It gave no value for 1 more. Its mean signed error is -2.0%, and its largest is 0.22 eV. Its differences between related molecules are 17% off, and 5 of the 5 that are clearly not zero have the right sign. The other methods' mean errors are PBE0-D3(BJ) 11.1% on 14, r²SCAN-D4 15.0% on 14, B2GP-PLYP-D3(BJ) 5.4% on 14, CCSD(T) 1.2% on 14.", "On 16 measured thresholds of dissociative ionisation (of halomethanes, three hydrides and three carbonyls), ωB97M-V is off by a mean of 0.25 eV (2.1%), which passes the limit of 3% that was set beforehand, as do its trends. It had no case like this one, so this counts as unchecked.", "Vertical affinities and the other thresholds have no check of their own."], "check_of_the_search": "120 of these molecules, of up to 25 atoms, were drawn at random and calculated again from other starts, with twice the search. Of 63 main-group ones, 59 kept their ionisation energies and adiabatic affinity within 0.05 eV (about 0.5% of an ionisation energy), and in 1 a value changed by over 0.2 eV or only one search found the ion. Of 57 with a transition metal, 54 kept their ionisation energies and adiabatic affinity within 0.05 eV (about 0.5% of an ionisation energy), and in none a value changed by over 0.2 eV or only one search found the ion.", "check_in_a_second_code": "Psi4 1.11 repeated ωB97M-V's single points for 56 small molecules drawn at random, from its own first guess and with no search for the electronic state. Of 99 adiabatic ionisation energies and affinities, 88 agree within 0.02 eV (about 0.2% of an ionisation energy, or 1% of an affinity), and 9 differ by over 0.1 eV. In 8 of those Psi4's total energies are the higher, as they would be if it stopped in a higher state. The median difference is 0.3 meV. ", "ionisation": {"vertical_ionisation_energy": {"eV": {"ωB97M-V": 10.73, "PBE0-D3(BJ)": 10.25, "r²SCAN-D4": 9.89, "B2GP-PLYP-D3(BJ)": 10.68}, "agreement": "They agree on its sign, and span 0.84 eV (8% of ωB97M-V's).", "of_which_eV": {"spin–orbit": -0.02}}, "adiabatic_ionisation_energy": {"the_ion_is": "loosely held pieces", "eV": {"ωB97M-V": 8.53, "PBE0-D3(BJ)": 8.28, "r²SCAN-D4": 8.18, "B2GP-PLYP-D3(BJ)": 8.59}, "agreement": "They agree on its sign, and span 0.41 eV (5% of ωB97M-V's).", "of_which_eV": {"zero-point": -0.12, "spin–orbit": 0.01}}, "the_ion's_relaxation_from_the_neutral's_structure_in_ωB97M-V_eV": -2.11, "the_orbital_that_is_emptied_in_ωB97M-V": {"percent_on": {"N 2p": 46, "Cl 3p": 27, "H 1s": 14, "C 2p": 7}, "rms_radius_Å": 2.4, "without_that_electron_it_is_a": "doublet"}, "notes": ["HfCl4(NMe3)⁺ has 1 stretched or broken Hf–N bond (4.16 Å). Without the long bond, its pieces are HfCl4 (Hirshfeld charge +0.11) and C3H9N (Hirshfeld charge +0.90).", "A spectrum is unlikely to show the adiabatic value, since that form is so unlike the neutral, and a barrier may lie between them.", "In the search's def2-SVP, the lowest form with the neutral's bonds is a doublet 1.0 eV higher, which may not be a minimum."]}, "attachment": {"vertical_electron_affinity": {"eV": {"ωB97M-V": 0.34, "PBE0-D3(BJ)": 0.29, "r²SCAN-D4": 0.37, "B2GP-PLYP-D3(BJ)": 0.15}, "agreement": "They agree on its sign, and span 0.22 eV (65% of ωB97M-V's).", "of_which_eV": {"spin–orbit": 0.08}}, "adiabatic_electron_affinity": {"eV": {"ωB97M-V": 0.69, "PBE0-D3(BJ)": 0.62, "r²SCAN-D4": 0.62, "B2GP-PLYP-D3(BJ)": 0.52}, "agreement": "They agree on its sign, and span 0.17 eV (25% of ωB97M-V's).", "of_which_eV": {"zero-point": 0.04, "spin–orbit": 0.01}}, "anion's_vertical_detachment_energy": {"eV": {"ωB97M-V": 1.45, "PBE0-D3(BJ)": 1.4, "r²SCAN-D4": 1.4, "B2GP-PLYP-D3(BJ)": 1.29}, "agreement": "They agree on its sign, and span 0.16 eV (11% of ωB97M-V's).", "of_which_eV": {"spin–orbit": 0.02}}, "the_ion's_relaxation_from_the_neutral's_structure_in_ωB97M-V_eV": -0.38, "the_extra_electron's_orbital_in_the_relaxed_anion_in_ωB97M-V": {"percent_on": {"Hf 5d": 65, "Cl 3p": 11, "Hf 6s": 10, "beyond the free atoms' filled and partly filled shells": 13}, "rms_radius_Å": 1.8, "without_that_electron_it_is_a": "singlet"}}, "breaking": {"a_threshold_is": "The least energy that an electron has to bring, for two parts at rest in their lowest forms. An ion can appear later than that, since no barrier or rate of breaking is calculated, and attachment happens only at the molecule's resonances, which aren't calculated either. A negative threshold means that the step gives out energy. To break a bond into neutrals or an ion pair, an electron usually has to excite the molecule first, which can take several eV more than the energy given. Only the breaks that are listed were calculated, and another, such as one within a ligand or the loss of H2 or HX, may need less.", "breaks": [{"parts": [{"species": "HfCl3(NMe3)", "name": "trichloro(trimethylamine)hafnium", "spins": {"HfCl3(NMe3)": "doublet", "HfCl3(NMe3)⁺": "singlet", "HfCl3(NMe3)⁻": "singlet"}, "in_ωB97M-V_eV": {"adiabatic ionisation energy": 5.36, "adiabatic electron affinity": 0.6}}, {"species": "Cl", "name": "chlorine atom", "spins": {"Cl": "doublet", "Cl⁺": "triplet", "Cl⁻": "singlet"}, "in_ωB97M-V_eV": {"adiabatic ionisation energy": 12.99, "adiabatic electron affinity": 3.59}}], "thresholds": [{"bond dissociation energy at 0 K": "HfCl4(NMe3) → HfCl3(NMe3) + Cl", "eV": {"ωB97M-V": 5.13, "PBE0-D3(BJ)": 5.05, "r²SCAN-D4": 5.1, "B2GP-PLYP-D3(BJ)": 5.19}, "agreement": "They agree on its sign, and span 0.14 eV (3% of ωB97M-V's).", "of_which_eV": {"zero-point": -0.06, "spin–orbit": -0.05}}, {"dissociative ionisation": "e⁻ + HfCl4(NMe3) → HfCl3(NMe3)⁺ + Cl + 2 e⁻", "eV": {"ωB97M-V": 10.49, "PBE0-D3(BJ)": 10.38, "r²SCAN-D4": 10.43, "B2GP-PLYP-D3(BJ)": 10.44}, "agreement": "They agree on its sign, and span 0.11 eV (1% of ωB97M-V's).", "of_which_eV": {"zero-point": -0.06, "spin–orbit": -0.06}, "dissociation_energy_of_HfCl4(NMe3)⁺_into_these_in_ωB97M-V_eV": 1.96}, {"dissociative ionisation": "e⁻ + HfCl4(NMe3) → HfCl3(NMe3) + Cl⁺ + 2 e⁻", "eV": {"ωB97M-V": 18.11, "PBE0-D3(BJ)": 18.03, "r²SCAN-D4": 18.13, "B2GP-PLYP-D3(BJ)": 18.08}, "agreement": "They agree on its sign, and span 0.10 eV (1% of ωB97M-V's).", "of_which_eV": {"zero-point": -0.06, "spin–orbit": -0.02}, "dissociation_energy_of_HfCl4(NMe3)⁺_into_these_in_ωB97M-V_eV": 9.59}, {"dissociative attachment": "e⁻ + HfCl4(NMe3) → HfCl3(NMe3)⁻ + Cl", "eV": {"ωB97M-V": 4.53, "PBE0-D3(BJ)": 4.59, "r²SCAN-D4": 4.62, "B2GP-PLYP-D3(BJ)": 4.58}, "agreement": "They agree on its sign, and span 0.09 eV (2% of ωB97M-V's).", "of_which_eV": {"zero-point": -0.09, "spin–orbit": -0.04}, "dissociation_energy_of_HfCl4(NMe3)⁻_into_these_in_ωB97M-V_eV": 5.22}, {"dissociative attachment": "e⁻ + HfCl4(NMe3) → HfCl3(NMe3) + Cl⁻", "eV": {"ωB97M-V": 1.54, "PBE0-D3(BJ)": 1.53, "r²SCAN-D4": 1.53, "B2GP-PLYP-D3(BJ)": 1.68}, "agreement": "They agree on its sign, and span 0.15 eV (10% of ωB97M-V's).", "of_which_eV": {"zero-point": -0.06, "spin–orbit": -0.01}, "dissociation_energy_of_HfCl4(NMe3)⁻_into_these_in_ωB97M-V_eV": 2.23}, {"ion pair": "e⁻ + HfCl4(NMe3) → HfCl3(NMe3)⁺ + Cl⁻ + e⁻", "eV": {"ωB97M-V": 6.91, "PBE0-D3(BJ)": 6.86, "r²SCAN-D4": 6.86, "B2GP-PLYP-D3(BJ)": 6.93}, "agreement": "They agree on its sign, and span 0.07 eV (1% of ωB97M-V's).", "of_which_eV": {"zero-point": -0.06, "spin–orbit": -0.02}}]}, {"parts": [{"species": "HfCl4", "name": "hafnium tetrachloride", "spins": {"HfCl4": "singlet", "HfCl4⁺": "doublet", "HfCl4⁻": "doublet"}, "in_ωB97M-V_eV": {"adiabatic ionisation energy": 11.42, "adiabatic electron affinity": 1.18}}, {"species": "NMe3", "name": "trimethylamine", "spins": {"NMe3": "singlet", "NMe3⁺": "doublet"}, "in_ωB97M-V_eV": {"adiabatic ionisation energy": 7.72}, "notes": ["No form of NMe3⁻ was found that holds its electron and lies less than 1 eV above NMe3, in ωB97X-D3(BJ) and without zero-point energy."]}], "thresholds": [{"bond dissociation energy at 0 K": "HfCl4(NMe3) → HfCl4 + NMe3", "eV": {"ωB97M-V": 1.11, "PBE0-D3(BJ)": 1.02, "r²SCAN-D4": 0.99, "B2GP-PLYP-D3(BJ)": 1.19}, "agreement": "They agree on its sign, and span 0.20 eV (18% of ωB97M-V's).", "of_which_eV": {"zero-point": -0.1, "spin–orbit": 0.01}}, {"dissociative ionisation": "e⁻ + HfCl4(NMe3) → HfCl4⁺ + NMe3 + 2 e⁻", "eV": {"ωB97M-V": 12.52, "PBE0-D3(BJ)": 12.25, "r²SCAN-D4": 12.19, "B2GP-PLYP-D3(BJ)": 12.6}, "agreement": "They agree on its sign, and span 0.41 eV (3% of ωB97M-V's).", "of_which_eV": {"zero-point": -0.11, "spin–orbit": 0.02}, "dissociation_energy_of_HfCl4(NMe3)⁺_into_these_in_ωB97M-V_eV": 3.99}, {"dissociative ionisation": "e⁻ + HfCl4(NMe3) → HfCl4 + NMe3⁺ + 2 e⁻", "eV": {"ωB97M-V": 8.83, "PBE0-D3(BJ)": 8.58, "r²SCAN-D4": 8.45, "B2GP-PLYP-D3(BJ)": 8.89}, "agreement": "They agree on its sign, and span 0.44 eV (5% of ωB97M-V's).", "of_which_eV": {"zero-point": -0.15, "spin–orbit": 0.01}, "dissociation_energy_of_HfCl4(NMe3)⁺_into_these_in_ωB97M-V_eV": 0.3}, {"dissociative attachment": "e⁻ + HfCl4(NMe3) → HfCl4⁻ + NMe3", "eV": {"ωB97M-V": -0.07, "PBE0-D3(BJ)": -0.1, "r²SCAN-D4": -0.13, "B2GP-PLYP-D3(BJ)": 0.12}, "agreement": "They disagree on its sign, and span 0.25 eV (357% of ωB97M-V's).", "of_which_eV": {"zero-point": -0.13, "spin–orbit": 0.03}, "dissociation_energy_of_HfCl4(NMe3)⁻_into_these_in_ωB97M-V_eV": 0.62}, {"ion pair": "e⁻ + HfCl4(NMe3) → HfCl4⁻ + NMe3⁺ + e⁻", "eV": {"ωB97M-V": 7.65, "PBE0-D3(BJ)": 7.46, "r²SCAN-D4": 7.33, "B2GP-PLYP-D3(BJ)": 7.82}, "agreement": "They agree on its sign, and span 0.49 eV (6% of ωB97M-V's).", "of_which_eV": {"zero-point": -0.17, "spin–orbit": 0.03}}]}], "notes": ["In ωB97M-V the lowest dissociative ionisation here is e⁻ + HfCl4(NMe3) → HfCl4 + NMe3⁺ + 2 e⁻, at 8.83 eV. It's the lowest in the other methods too.", "In ωB97M-V the lowest dissociative attachment here is e⁻ + HfCl4(NMe3) → HfCl4⁻ + NMe3, at -0.07 eV. It's the lowest in the other methods too."]}, "structures": [{"species": "HfCl4(NMe3)", "spin": "singlet", "in_ωB97X-D3(BJ)": {"parts": [{"part": "Hf", "count": 1, "Hirshfeld_charge_e": 0.59}, {"part": "Cl", "count": 3, "distances_Å": {"Hf–Cl": 2.356}, "Hirshfeld_charge_e": -0.2}, {"part": "Cl", "count": 1, "distances_Å": {"Hf–Cl": 2.346}, "Hirshfeld_charge_e": -0.22}, {"part": "NMe3", "count": 1, "distances_Å": {"Hf–N": 2.451}, "Hirshfeld_charge_e": 0.21}], "angles_degrees": {"Cl–Hf–Cl": [95, 96, 119], "Cl–Hf–N": [84, 180]}, "zero_point_energy_eV": 3.53, "atoms_Å": "Hf 0.000 0.000 0.000; Cl -0.695 -1.198 1.906; Cl 1.736 1.150 1.080; Cl 1.376 -1.074 -1.581; Cl -1.193 1.925 -0.649; C -1.888 -0.828 -2.549; N -1.817 -1.206 -1.119; C -3.117 -0.889 -0.484; C -1.597 -2.669 -1.032; H -0.941 -1.073 -3.044; H -2.708 -1.377 -3.044; H -2.073 0.250 -2.637; H -3.929 -1.437 -0.993; H -3.309 0.189 -0.557; H -3.092 -1.180 0.573; H -1.562 -2.975 0.021; H -0.648 -2.929 -1.516; H -2.420 -3.204 -1.537"}}, {"species": "HfCl4(NMe3)⁺", "spin": "doublet", "⟨S²⟩_in_ωB97M-V": 0.75, "starts_relaxed": {"by the learned potential": 23, "by DFT": 3}, "in_ωB97X-D3(BJ)": {"parts": [{"part": "Hf", "count": 1, "Hirshfeld_charge_e": 0.67, "Hirshfeld_spin": 0.0}, {"part": "Cl", "count": 3, "distances_Å": {"Hf–Cl": 2.323}, "Hirshfeld_charge_e": -0.15, "Hirshfeld_spin": 0.0}, {"part": "Cl", "count": 1, "distances_Å": {"Hf–Cl": 2.294}, "Hirshfeld_charge_e": -0.11, "Hirshfeld_spin": 0.0}, {"part": "NMe3", "count": 1, "distances_Å": {"Hf–N": 4.161}, "Hirshfeld_charge_e": 0.9, "Hirshfeld_spin": 1.0}], "angles_degrees": {"Cl–Hf–Cl": [105, 113, 114], "Cl–Hf–N": [66, 67, 179]}, "zero_point_energy_eV": 3.411, "atoms_Å": "Hf 0.000 0.000 0.000; Cl -1.506 1.366 -1.124; Cl 1.667 1.155 1.071; Cl -1.301 -1.281 1.437; Cl 0.785 -1.492 -1.598; C -2.550 -1.715 -3.176; N -3.046 -2.119 -1.882; C -4.054 -1.327 -1.215; C -2.592 -3.355 -1.289; H -1.763 -2.398 -3.516; H -3.395 -1.712 -3.889; H -2.165 -0.684 -3.102; H -4.970 -1.936 -1.117; H -4.258 -0.411 -1.781; H -3.697 -1.084 -0.200; H -3.034 -3.491 -0.296; H -1.491 -3.332 -1.223; H -2.874 -4.189 -1.957"}}, {"species": "HfCl4(NMe3)⁻", "spin": "doublet", "⟨S²⟩_in_ωB97M-V": 0.75, "starts_relaxed": {"by the learned potential": 23, "by DFT": 3}, "in_ωB97X-D3(BJ)": {"parts": [{"part": "Hf", "count": 1, "Hirshfeld_charge_e": 0.34, "Hirshfeld_spin": 0.78}, {"part": "Cl", "count": 2, "distances_Å": {"Hf–Cl": 2.454}, "Hirshfeld_charge_e": -0.32, "Hirshfeld_spin": 0.03}, {"part": "Cl", "count": 1, "distances_Å": {"Hf–Cl": 2.428}, "Hirshfeld_charge_e": -0.35, "Hirshfeld_spin": 0.03}, {"part": "Cl", "count": 1, "distances_Å": {"Hf–Cl": 2.476}, "Hirshfeld_charge_e": -0.34, "Hirshfeld_spin": 0.07}, {"part": "NMe3", "count": 1, "distances_Å": {"Hf–N": 2.556}, "Hirshfeld_charge_e": -0.02, "Hirshfeld_spin": 0.07}], "angles_degrees": {"Cl–Hf–Cl": [91, 102, 103, 121, 150], "Cl–Hf–N": [79, 84, 160]}, "zero_point_energy_eV": 3.487, "atoms_Å": "Hf 0.000 0.000 0.000; Cl -1.163 -0.697 2.046; Cl 2.057 0.376 1.234; Cl 1.265 -0.588 -2.020; Cl -1.383 1.909 -0.757; C -2.001 -0.862 -2.610; N -1.911 -1.215 -1.184; C -3.217 -0.947 -0.561; C -1.593 -2.643 -1.053; H -1.049 -1.083 -3.106; H -2.817 -1.433 -3.097; H -2.200 0.214 -2.701; H -4.016 -1.512 -1.083; H -3.429 0.129 -0.621; H -3.189 -1.238 0.496; H -1.530 -2.904 0.012; H -0.620 -2.842 -1.524; H -2.371 -3.270 -1.539"}}], "run_times": ["ωB97X-D3(BJ) relaxations of a neutral species, with its vibrations, and its single points in four functionals and with spin–orbit coupling, and its ions at that structure, its Hartree–Fock orbitals and its dipole in small fields, in PySCF (18 atoms): 1,463 s on 16 vCPUs (AMD EPYC).", "search over the ions' shapes, conformers and spins, with the learned potential OrbMol-v2, 4 runs (5 to 18 atoms): 21 to 96 s each on 4 vCPUs (AMD EPYC).", "ωB97X-D3(BJ) relaxations of a cation, with its vibrations, and its single points in four functionals and with spin–orbit coupling, in PySCF (18 atoms): 1,274 s on 16 vCPUs (AMD EPYC).", "ωB97X-D3(BJ) relaxations of an anion, with its vibrations, and its single points in four functionals and with spin–orbit coupling, in PySCF (18 atoms): 1,700 s on 16 vCPUs (AMD EPYC).", "search over shapes, conformers and spins, with the learned potential OrbMol-v2 (17 atoms): 48 s on 4 vCPUs (Intel Xeon).", "ωB97X-D3(BJ) relaxations of a neutral species, with its vibrations, and its single points in four functionals and with spin–orbit coupling, and its ions at that structure, its Hartree–Fock orbitals and its dipole in small fields, in PySCF, 2 runs (5 to 17 atoms): 891 to 1,444 s each on 8 vCPUs (AMD EPYC).", "ωB97X-D3(BJ) relaxations of a cation, with its vibrations, and its single points in four functionals and with spin–orbit coupling, in PySCF, 2 runs (5 to 17 atoms): 657 to 1,283 s each on 8 vCPUs (AMD EPYC).", "ωB97X-D3(BJ) relaxations of an anion, with its vibrations, and its single points in four functionals and with spin–orbit coupling, in PySCF, 2 runs (5 to 17 atoms): 615 to 3,601 s each on 8 vCPUs (AMD EPYC, Intel Xeon).", "ωB97X-D3(BJ) relaxations of a neutral species, with its vibrations, and its single points in four functionals and with spin–orbit coupling, and its ions at that structure, its Hartree–Fock orbitals and its dipole in small fields, in PySCF, 2 runs (1 to 13 atoms): 20 to 304 s each on 4 vCPUs (AMD EPYC).", "ωB97X-D3(BJ) relaxations of a cation, with its vibrations, and its single points in four functionals and with spin–orbit coupling, in PySCF, 2 runs (1 to 13 atoms): 14 to 242 s each on 4 vCPUs (AMD EPYC).", "ωB97X-D3(BJ) relaxations of an anion, with its vibrations, and its single points in four functionals and with spin–orbit coupling, in PySCF (1 atoms): 13 s on 4 vCPUs (AMD EPYC).", "ωB97X-D3(BJ) relaxations of an anion, in PySCF (13 atoms): 129 s on 4 vCPUs (AMD EPYC)."]}